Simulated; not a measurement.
{"formula": "Ba4GdMn3O12", "space_group": "R-3m", "property": "relaxed structure and formation energy", "method": {"name": "r²SCAN+U (U = 1.7 eV on Mn)", "program": "dft", "known_error": "On oxides and halides with a U in our tests, it missed measured formation enthalpies by 0.03 eV per atom and volumes by 1% on average. Its competing phases and elements may have used any of our builds. Put on one zero, their energies agreed within 0.13 meV per atom in nine of ten, but about one magnetic run in fifty ended in another state."}, "notes": ["A learned potential took the relaxation's first steps, and DFT finished it. No distortion of lower symmetry was looked for, except any that an order of spins or orbitals brings, so the crystal may be unstable against one.", "The hull is built from a list of measured and predicted phases of these elements, in the same method. Most of those were relaxed by a learned potential and then loosely by DFT, which in a few left the potential's cell as it was.", "The energies of the metals with a U, and of O₂, F₂ and Cl₂, each have a shift that is fitted to measured formation enthalpies.", "The states at the Fermi level are averaged over about 0.1 eV.", "A label such as Ba1 counts that element's sites, in the structure's order.", "The formation energy is relative to bcc Ba, ferromagnetic hcp Gd, Mn's fitted energy and O₂'s fitted energy.", "Our list of phases has no other structure of this formula, so none was compared.", "r²SCAN+U can choose the wrong magnetic order, or give one to a crystal that really has none."], "caution": "Some of these results are doubtful; see the notes after them.", "values": {"formation_energy_eV_per_atom": -2.688, "energy_above_hull_meV_per_atom": 15, "band_gap_eV": 0.0, "states_at_fermi_level_per_eV_per_atom": 0.48, "unenhanced_sommerfeld_coefficient_mJ_per_K2_per_mol_of_atoms": 1.12, "density_g_per_cm3": 6.3, "volume_Å3_per_atom": 14.02, "magnetic_order": "ferrimagnetic", "kind_of_order_is_decided_in_this_method": false, "net_moment_μB_per_formula_unit": 9.0, "dimensions_of_bonding": 3, "is_polar": false, "nearest_neighbours_Å": {"Mn–O": 1.83, "Gd–O": 2.22, "Ba–O": 2.83}, "neighbours": {"Ba1 and Ba2": "12 O at 2.83 to 3.18 Å", "Gd": "6 O at 2.22 Å [GdO₆ octahedron]", "Mn1 and Mn2": "6 O at 1.83 to 1.98 Å [MnO₆ octahedron, angles 80 to 96°]", "O1": "2 Mn at 1.90 and 1.98 Å (81° apart) and 4 Ba (1 at 2.83, 2 at 2.92 and 1 at 2.93 Å)", "O2": "1 Mn at 1.83 Å, 1 Gd at 2.22 Å and 4 Ba (2 at 2.92, 1 at 3.02 and 1 at 3.18 Å)"}, "shortest_distances_of_other_pairs_Å": {"Mn–Mn": 2.53, "Ba–Mn": 3.45, "Ba–Gd": 3.67, "Ba–Ba": 3.95}, "lowest_mixture_of_other_formulas": [{"formula": "Ba6Mn5O16", "space_group": "Cmce", "share_of_atoms": 0.81, "formation_energy_eV_per_atom": -2.586, "structure_is_from": "the Materials Project"}, {"formula": "Gd2O3", "space_group": "Ia-3", "share_of_atoms": 0.1, "formation_energy_eV_per_atom": -3.81, "structure_is_from": "the Materials Project"}, {"formula": "BaO2", "space_group": "I4/mmm", "share_of_atoms": 0.06, "formation_energy_eV_per_atom": -2.186, "structure_is_from": "the Materials Project"}, {"formula": "GdO2", "space_group": "C2/m", "share_of_atoms": 0.03, "formation_energy_eV_per_atom": -3.223, "structure_is_by_analogy": true}], "energy_above_that_mixture_meV_per_atom": 15}, "structure": {"cell": {"a": 5.822, "c": 28.651}, "sites": [["Ba", "6c", 0, 0, 0.1304], ["Ba", "6c", 0, 0, 0.2821], ["Gd", "3a", 0, 0, 0], ["Mn", "3b", 0, 0, 0.5], ["Mn", "6c", 0, 0, 0.4118], ["O", "18h", 0.1461, 0.8539, 0.4582], ["O", "18h", 0.1551, 0.8449, 0.6211]], "relaxed_in": "r²SCAN+U (U = 1.7 eV on Mn)", "before_relaxation": {"source": "a guess, made by putting other elements into another crystal's structure, and relaxing or resizing it with learned potentials", "space_group": "R-3m", "cell": {"a": 5.804, "c": 28.749}, "sites": [["Ba", "6c", 0, 0, 0.1306], ["Ba", "6c", 0, 0, 0.2814], ["Gd", "3a", 0, 0, 0], ["Mn", "3b", 0, 0, 0.5], ["Mn", "6c", 0, 0, 0.4116], ["O", "18h", 0.1454, 0.8546, 0.4588], ["O", "18h", 0.1546, 0.8454, 0.6207]]}}, "notes_on_the_results": {"notes": ["Through its 12 O, Ba1 shares faces with 7 Ba, 1 Gd and 6 Mn, and corners with 9 Ba and 3 Mn. Through its 12 O, Ba2 shares faces with 7 Ba, 3 Gd and 4 Mn, and corners with 9 Ba and 3 Mn. Through its 6 O, Gd shares faces with 8 Ba, and corners with 6 Mn. Through its 6 O, Mn1 shares faces with 6 Ba and 2 Mn, and corners with 6 Ba. Through its 6 O, Mn2 shares faces with 7 Ba and 1 Mn, and corners with 3 Ba and 3 Gd.", "The relaxed crystal is itself among the listed phases, one built by analogy with a form of Ba₄CeMn₃O₁₂.", "The magnetic order is undecided, since the lowest states are too close to rank with confidence.", "Occupations of the d shells' natural orbitals, out of 1 for each spin, with U = 1.7 eV on Mn: Mn1, majority 0.99 × 3, 0.48 × 2 and minority 0.34 × 2, 0.14 × 3; Mn2, majority 0.98 × 2, 0.95, 0.50 × 2 and minority 0.33 × 2, 0.15, 0.14 × 2.", "The electrons with a U may settle in several states, and this is the lowest that a search found in this cell.", "Its Fermi level lies about 0.3 eV below a gap of about 2.5 eV, with 1 hole between them for every 20 atoms. A functional without exact exchange, or a high symmetry, can spread out a carrier that the real crystal traps.", "The crystal comes out as a metal with its U, which suits insulators: a U favours moments, and an order of charges or orbitals that would open a gap can be missed."]}, "run_times": {"relaxation_and_ground_state": ["The learned potential PET-OMat, first guess at the structure, which DFT may not use (20 atoms): 12 s on 4 vCPUs (AMD EPYC).", "r²SCAN+U single point, 14 runs (20 atoms, spin-polarised): from 18 s (25 k-points, light settings) to 86 s (32 k-points) on 4 vCPUs (Intel Xeon), summing to 11 min.", "r²SCAN+U single point, 30 runs (spin-polarised): from 7 s (20 atoms, 64 k-points, light settings) to 1.7 min (40 atoms, 196 k-points) on 16 vCPUs, summing to 14 min.", "r²SCAN+U search for the lowest filling of the orbitals, 2 runs (20 atoms, 16 k-points, spin-polarised, light settings): 33 s to 1.9 min each on 4 vCPUs (Intel Xeon).", "r²SCAN+U relaxation, 4 runs (spin-polarised): from 31 s (20 atoms, 196 k-points, 6 steps) to 2.4 min (40 atoms, 80 k-points, 6 steps) on 16 vCPUs, summing to 4.2 min.", "r²SCAN+U single point with band energies, 2 runs (20 atoms, 392 k-points, spin-polarised): 38 s (bands at 98 k-points) and 38 s (bands at 3 k-points) on 16 vCPUs (Intel Xeon).", "Together these used 6.1 vCPU-hours."]}}